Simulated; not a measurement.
{"formula": "C18H20CuN2O4", "space_group": "P-1", "property": "band gap and magnetic moments under pressure", "method": {"name": "r²SCAN+rVV10, from cells of slightly less and more volume with the shape and atoms relaxed, at 0 K", "program": "dft", "known_error": "In our tests of r²SCAN on nine mostly stiff crystals without moments, the gap's dE/d ln V was on average 1.0 eV from the measured one and its dE/dP 7 meV per GPa, though a soft crystal's error per GPa can be many times that, and those tests say nothing of a magnet's slopes."}, "notes": ["Its molecules, chains or layers are only weakly bound to one another, so the modulus, and any slope per GPa, is rough.", "The remaining notes are on the crystal's structure and ground state.", "r²SCAN binds monovalent Cu in oxides too weakly against divalent Cu and the metal, by about 0.1 eV for each Cu atom in our test against measurement. So it makes Cu₂O unstable against CuO and Cu, though the real one is stable.", "Without a U, the gap in r²SCAN+rVV10 of a compound with moments on an open d shell can be several times too narrow.", "r²SCAN+rVV10 can choose the wrong magnetic order, or give one to a crystal that really has none."], "caution": "Some of these results are doubtful; see the notes after them.", "values": {"gap_slope_with_pressure_meV_per_GPa": -39.8, "gap_slope_with_log_volume_eV": 0.5, "least_direct_gap_slope_with_log_volume_eV": 0.45, "log_moment_slope_with_log_volume": null, "hydrostatic_bulk_modulus_GPa": 12.7}, "structure": {"cell": {"a": 6.2, "b": 7.882, "c": 8.506, "alpha": 71.92, "beta": 79.29, "gamma": 86.71}, "sites": [["N", "2i", 0.216, 0.9023, 0.8538], ["H", "2i", 0.0157, 0.5367, 0.3408], ["H", "2i", 0.0694, 0.5661, 0.1232], ["H", "2i", 0.0383, 1.0128, 0.6987], ["H", "2i", 0.0851, 0.62, 0.7378], ["H", "2i", 0.2389, 0.3504, 0.0387], ["H", "2i", 0.2756, 0.176, 0.2649], ["H", "2i", 0.3159, 0.7962, 0.4442], ["H", "2i", 0.3326, 0.3658, 0.5265], ["H", "2i", 0.4427, 0.3575, 0.2474], ["H", "2i", 0.4892, 0.1424, 0.3832], ["Cu", "1a", 0, 0, 0], ["C", "2i", 0.0544, 0.4777, 0.763], ["C", "2i", 0.2614, 0.3708, 0.7819], ["C", "2i", 0.3364, 0.8168, 0.1857], ["C", "2i", 0.3372, 0.317, 0.9333], ["C", "2i", 0.3888, 0.3272, 0.646], ["C", "2i", 0.4035, 0.8257, 0.8783], ["C", "2i", 0.4151, 0.7628, 0.3385], ["C", "2i", 0.4423, 0.2142, 0.2635], ["C", "2i", 0.4643, 0.7761, 0.0443], ["O", "2i", 0.1492, 0.9037, 0.1822], ["O", "2i", 0.173, 0.9389, 0.6922]], "relaxed_in": "r²SCAN+rVV10", "starting_structure": "a measured one from the Crystallography Open Database"}, "ground_state": {"method": "r²SCAN+rVV10", "program": "dft", "energy_above_hull_meV_per_atom": 229, "band_gap_eV": 1.55, "magnetic_order": "ferromagnetic", "kind_of_order_is_decided_in_this_method": false}, "notes_on_the_results": {"notes": ["With 2% less and more volume (steps of 0.02 in ln V), and the shape and atoms relaxed, in the same magnetic order, the pressure changes by +0.28 and −0.23 GPa, which is a bulk modulus of 12.7 GPa. Each 1% of volume changes a by 0.26%, b by 0.31% and c by 0.32%, and the angles too.", "The r²SCAN+rVV10 gap changes by −10 meV when squeezed and by +10 meV when stretched, so dE/d ln V is 0.50 eV and dE/dP is −39.8 meV per GPa.", "The least direct gap changes by −9 meV when squeezed and by +9 meV when stretched, so its dE/d ln V is 0.45 eV and its dE/dP is −35.2 meV per GPa.", "The moments are too weak for a slope, at 0.027 μB per atom. From the squeezed cell to the stretched one, the integral of the spin density's size is 0.027, 0.027 and 0.027 μB per atom.", "A slope of under 1 eV in the volume is within the method's error, so even its sign is unsure.", "The remaining notes are on the crystal's structure and ground state.", "The magnetic order is undecided, since the lowest states are too close to rank with confidence.", "The gap depends on the order: in r²SCAN+rVV10 and on the same k-points, another state, with opposed spins and no net moment, has a gap that is 0.06 eV wider."]}, "run_times": {"this_property": ["r²SCAN+rVV10 relaxation in a fixed cell, 11 runs (45 atoms, 112 k-points, spin-polarised): from 32 s (1 step) to 2.3 min (9 steps) on 16 vCPUs, summing to 16 min.", "r²SCAN+rVV10 single point with band energies, 3 runs (45 atoms, 112 k-points, spin-polarised): from 25 s (bands at 54 k-points) to 31 s (bands at 53 k-points) on 16 vCPUs (AMD EPYC), summing to 84 s.", "Together these used 4.7 vCPU-hours."]}}